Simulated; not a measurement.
{"material": "amorphous Ti₅₆Zr₄₄ oxide", "nominal_atomic_percent": {"O": 66.67, "Ti": 18.67, "Zr": 14.67}, "how_its_cells_were_made": "The learned potential PET-MAD-S 1.6 cooled 6 melts of about 102 atoms (starting temperature 3400 to 4200 K) at 76 to 92 K/ps, with its pressure corrected to DFT's, to 45% of their starting temperature, and then to 300 K in a few ps. VASP, in r²SCAN+rVV10 without spin, then relaxed each glass's atoms and volume at 0 K. Springs kept the hot anions from pairing. So fast a quench leaves more disorder than a real glass has, and the composition may really crystallise or unmix.", "cell": "Number 2 of 6. One cell's values scatter about the glass's.", "atoms_in_the_cell": {"O": 68, "Ti": 19, "Zr": 15}, "structure": {"method": "A learned potential's quench, last relaxed in r²SCAN+rVV10 by our DFT code.", "cubic_cell_side_angstrom": 10.588, "positions_angstrom": {"O": [[6.45, 9.77, 2.43], [9.43, 7.15, 10.26], [8.83, 6.69, 7.48], [4.42, 0.03, 5.69], [9.43, 4.53, 0.3], [3.58, 1.79, 3.72], [4.08, 0.4, 8.13], [3.91, 5.94, 0.11], [6.08, 6.08, 5.98], [6.19, 6.85, 3.45], [4.16, 10.55, 1.86], [6.35, 7.21, 0.34], [9.58, 4.57, 5.69], [9.86, 0.77, 2.0], [0.01, 4.4, 8.48], [6.64, 6.45, 8.6], [7.8, 8.83, 8.45], [8.44, 6.96, 5.07], [0.92, 2.47, 4.31], [7.6, 2.35, 1.43], [10.54, 2.25, 10.57], [9.04, 1.71, 5.52], [6.89, 1.36, 9.66], [7.89, 4.18, 8.86], [6.04, 4.11, 0.14], [7.99, 10.24, 0.45], [3.59, 6.08, 4.15], [10.39, 9.06, 1.52], [0.65, 2.1, 7.05], [2.81, 8.02, 6.0], [5.46, 1.97, 2.28], [1.84, 1.16, 1.73], [4.22, 1.62, 0.01], [1.12, 5.61, 5.39], [4.81, 4.56, 2.64], [9.87, 5.81, 3.12], [8.55, 10.54, 3.8], [0.35, 7.88, 7.42], [7.43, 3.3, 6.56], [5.24, 8.29, 7.41], [4.25, 7.82, 1.98], [1.26, 5.9, 0.63], [9.26, 9.7, 6.52], [3.19, 2.16, 6.47], [2.2, 9.4, 0.53], [9.26, 3.11, 3.51], [0.29, 7.91, 4.92], [2.96, 9.8, 3.87], [1.8, 7.42, 2.71], [5.19, 9.56, 10.29], [5.07, 3.79, 5.67], [5.22, 3.01, 8.28], [6.78, 9.2, 5.3], [9.97, 9.86, 9.35], [3.24, 8.64, 8.81], [1.87, 0.64, 9.45], [2.35, 3.31, 8.99], [7.04, 4.45, 3.91], [7.55, 5.31, 1.69], [0.47, 10.58, 4.65], [9.05, 1.64, 8.55], [2.87, 3.69, 0.95], [6.96, 0.52, 7.23], [6.49, 1.48, 4.81], [1.93, 10.33, 6.77], [4.41, 5.44, 8.36], [1.59, 4.62, 2.96], [8.3, 7.78, 2.27]], "Ti": [[6.41, 3.79, 1.89], [10.0, 6.5, 6.04], [3.73, 9.27, 7.04], [0.45, 9.33, 6.13], [5.21, 5.17, 4.52], [2.07, 7.03, 4.7], [6.13, 7.94, 2.01], [0.29, 4.25, 4.07], [3.54, 10.27, 9.79], [9.57, 8.21, 8.7], [8.68, 9.76, 2.07], [7.9, 10.57, 5.61], [7.99, 0.14, 8.81], [2.92, 9.09, 2.2], [2.12, 1.76, 7.95], [9.99, 1.35, 3.75], [3.39, 1.99, 1.76], [7.76, 2.94, 4.82], [8.02, 6.19, 3.38]], "Zr": [[5.03, 0.3, 3.73], [9.56, 3.23, 7.3], [10.51, 7.03, 1.6], [0.8, 4.1, 10.27], [2.24, 1.0, 5.02], [4.85, 7.28, 9.38], [0.56, 0.2, 0.39], [7.84, 5.79, 10.25], [3.09, 5.67, 1.98], [7.11, 7.72, 6.69], [4.13, 3.95, 9.81], [8.53, 2.73, 10.3], [6.16, 4.7, 7.53], [6.05, 0.63, 0.76], [5.24, 1.74, 6.73]]}}, "density": {"method": "The volume that VASP's r²SCAN+rVV10 gave after the learned potential's quench.", "known_error": "It was 4% from the measured density (root mean square) in 45 oxide glasses and dense films.", "g_per_cm3": 4.71}, "thermal_conductivity": {"method": "Calculated by the harmonic theory of Allen and Feldman, in r²SCAN+rVV10 without spin, by our plane-wave PAW DFT code. That relaxed the cell's atoms again at its volume, to 0.003 eV/Å, and found its force constants by perturbation theory, at 500 eV and Γ. They were interpolated to 4×4×4 wavevectors, with the long-ranged forces of the Born charges. A mode's diffusivity sums its couplings to the others by the heat flux, and we gave that sum's delta function a Gaussian's standard deviation of 1.2 meV, which is four spacings of the lower half of the modes. The modes have Bose–Einstein statistics, and the structure is frozen at every temperature. Anharmonicity, the long free paths of sound waves, any electrons' heat and a film's interfaces are left out.", "known_error": "It usually reads low, and it failed its check on films. For about 55 bulk oxide glasses at room temperature, it gave a median 0.8 of the measured value, and 0.65 to 1.1 for eight in ten. About a quarter of those were measured as diffusivities, which we multiplied by our own heat capacities. For 19 oxide and nitride films the median was 0.8 too, but that range was 0.5 to 1.6, and it predicted the changes between one laboratory's films no better than assuming none. In–Zn and In–Ga–Zn oxides read 0.45 to 0.75, and no oxide of Hf or Zr could be checked. Other temperatures are nearly unchecked, and the cold values can be much lower still, as Si₃N₄'s was at 100 K.", "at_300_k_w_per_m_k": 1.11, "along_x_y_and_z_at_300_k_w_per_m_k": [1.13, 1.1, 1.11], "by_temperature_w_per_m_k": {"100 K": 0.49, "150 K": 0.726, "200 K": 0.9, "250 K": 1.02, "300 K": 1.11, "400 K": 1.22, "500 K": 1.28, "600 K": 1.32}}, "dielectric_response": {"method": "Perturbation theory in r²SCAN+rVV10 by our DFT code, on a shifted 2×2×2 mesh, with the ions' part from the harmonic modes at Γ. One soft mode can dominate that part in a cell.", "known_error": "These weren't themselves checked against measurements. In 356 oxide cells both constants were a median 2% above those of a method in VASP, whose static constant erred by about 25% against measured oxides. That one was 1.6 to 1.8 times too high for five of nine films with much La or Zr, and only 0.4 to 0.6 of the four highest measured constants, those of Nb₂O₅, SrTa₂O₆, LaLuO₃ and a bismuth borate.", "electronic_dielectric_constant": 5.25, "static_dielectric_constant": 28.4, "mean_born_charges_e": {"O": -2.61, "Ti": 5.08, "Zr": 5.4}}, "run_times": ["r²SCAN+rVV10 relaxation, perturbation theory with a field and Allen–Feldman sums in our DFT code (102 atoms): 590 s on 16 vCPUs (AMD EPYC)."]}